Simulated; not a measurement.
{"formula": "Tb3SiBr3", "space_group": "I4_132", "property": "plasma frequency and Fermi velocity", "method": {"name": "r²SCAN+rVV10", "program": "Our DFT code and BoltzTraP2 26.3.1", "known_error": "In our tests on 28 metals, its plasma frequencies missed the measured ones by 13% in the median and were mostly too high, most of all in the magnets Fe and FeSn, at 1.7 and 2.6 times the measured."}, "notes": ["BoltzTraP2 interpolated the bands from 47 irreducible k-points. The sums over the Fermi surface are at 300 K, without spin–orbit coupling. The plasma frequency is Drude's, unscreened. All electrons are taken to have one mean free path λ, which isn't calculated. Correlations that make electrons heavier are left out.", "The remaining notes are on the crystal's structure and ground state.", "Tb is calculated as trivalent, with its 4f electrons held in the core, so their moment and levels are left out. Its PAW file is pslibrary's, regenerated with an added f projector that was set by agreement with VASP."], "structure": {"cell": {"a": 11.494}, "sites": [["Tb", "24g", 0.125, 0.1142, 0.3642], ["Si", "8a", 0.125, 0.125, 0.125], ["Br", "24h", 0.125, 0.3827, 0.8673]], "relaxed_in": "r²SCAN+rVV10", "starting_structure": "a measured one from the Crystallography Open Database"}, "values": {"plasma_frequency_eV": 1.96, "rms_fermi_velocity_1e5_m_per_s": 3.65, "resistivity_times_mean_free_path_1e-16_ohm_m2": 49.0}, "ground_state": {"method": "r²SCAN+rVV10", "program": "our DFT code", "energy_above_hull_meV_per_atom": 0, "magnetic_order_without_4f_moments": "none"}, "notes_on_the_results": {"notes": ["On their own k-mesh, these sums have 0.30 states per eV and atom at the Fermi level."]}, "run_times": {"this_property": ["Our DFT code, r²SCAN+rVV10 single point with band energies, 5 runs (28 atoms, 4×4×4 k-mesh): from 18 s (bands at 10 k-points) to 2.9 min (bands at 320 k-points) on 16 vCPUs (AMD EPYC), summing to 7.0 min.", "BoltzTraP2, band interpolation and Boltzmann transport, 3 runs (28 atoms): from 3 s (6 bands, 10 irreducible k-points) to 3 s (7 bands, 47 irreducible k-points) on 4 vCPUs (AMD EPYC), summing to 9 s.", "Together these used 1.9 vCPU-hours."]}}